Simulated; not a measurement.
{"series": "Responses to fields and strains: Hf0.5Zr0.5O2 with 2 X on cation sites, in a cell of 32 formula units, as a (001) film at -1% strain", "what_changes": "the element X", "about": "These values are gathered from the members' own records, and the series may have further members that aren't given here. A pair of members is compared in the methods that have both. The methods disagree on it if two put it in opposite orders, each by more than any stated margin, and it's otherwise too close to tell if one is within that margin. Signs are counted likewise. A percentage is null where the mean size is within the margin. Agreement between methods doesn't show that they're right.", "quantities": [{"quantity": "the polar phase's static permittivity normal to the film", "methods_and_checks": ["DFT, for one domain at 0 K, from structures that the learned potential PET-MAD proposed. Each functional has its own relaxations. Against measurements, the static permittivity of stress-free cells in r²SCAN+rVV10 had errors of −31 to +145% (8 values) in HfO2 and its alloys and −11 to +27% (6 values) in ZrO2 and its alloys."], "members": [{"member": "Si", "note": "No value in r²SCAN+rVV10. It distorted past our own limits for counting it as that phase, or changed its variant."}, {"member": "Ge", "r²SCAN+rVV10": 25.7, "r²SCAN": 26.9, "PBEsol": 26.4, "LDA": 24.7}, {"member": "Ce", "r²SCAN+rVV10": 25.0, "r²SCAN": 25.6, "PBEsol": 26.0, "LDA": 24.6}, {"member": "Ti", "r²SCAN+rVV10": 25.2, "r²SCAN": 26.6, "PBEsol": 25.9, "LDA": 23.9}], "agreement": {"margin": 0.2, "all methods": {"on_each_member's_sign": {"agree": 3, "disagree": 0}, "on_each_pair's_order": {"agree": 1, "disagree": 1, "too_close_to_tell": 1}}, "r²SCAN against r²SCAN+rVV10": {"on_each_member's_sign": {"agree": 3, "disagree": 0}, "on_each_pair's_order": {"agree": 2, "disagree": 0, "too_close_to_tell": 1}, "mean_difference": 1.07, "mean_absolute_difference_as_percent_of_the_mean_size": 4.2, "mean_absolute_difference_in_changes_between_members_as_percent_of_their_mean_size": 114.3}, "PBEsol against r²SCAN+rVV10": {"on_each_member's_sign": {"agree": 3, "disagree": 0}, "on_each_pair's_order": {"agree": 2, "disagree": 0, "too_close_to_tell": 1}, "mean_difference": 0.8, "mean_absolute_difference_as_percent_of_the_mean_size": 3.2, "mean_absolute_difference_in_changes_between_members_as_percent_of_their_mean_size": 42.9}, "LDA against r²SCAN+rVV10": {"on_each_member's_sign": {"agree": 3, "disagree": 0}, "on_each_pair's_order": {"agree": 1, "disagree": 0, "too_close_to_tell": 2}, "mean_difference": -0.9, "mean_absolute_difference_as_percent_of_the_mean_size": 3.6, "mean_absolute_difference_in_changes_between_members_as_percent_of_their_mean_size": 128.6}}}, {"quantity": "the polar phase's e33, in C/m²", "methods_and_checks": ["DFT, for one domain at 0 K, from structures that the learned potential PET-MAD proposed. Each functional has its own relaxations. Signs are for an axis along the polarisation, as counted from the fluorite structure. This quantity wasn't checked against measurements in HfO2 or ZrO2."], "members": [{"member": "Si", "note": "No value in r²SCAN+rVV10. It distorted past our own limits for counting it as that phase, or changed its variant."}, {"member": "Ge", "r²SCAN+rVV10": -1.47, "r²SCAN": -1.4, "PBEsol": -1.37, "LDA": -1.52}, {"member": "Ce", "r²SCAN+rVV10": -1.3, "r²SCAN": -1.11, "PBEsol": -1.21, "LDA": -1.43}, {"member": "Ti", "r²SCAN+rVV10": -1.3, "r²SCAN": -1.29, "PBEsol": -1.2, "LDA": -1.34}], "agreement": {"margin": 0.015, "all methods": {"on_each_member's_sign": {"agree": 3, "disagree": 0}, "on_each_pair's_order": {"agree": 2, "disagree": 1}}, "r²SCAN against r²SCAN+rVV10": {"on_each_member's_sign": {"agree": 3, "disagree": 0}, "on_each_pair's_order": {"agree": 2, "disagree": 0, "too_close_to_tell": 1}, "mean_difference": 0.09, "mean_absolute_difference_as_percent_of_the_mean_size": 6.6, "mean_absolute_difference_in_changes_between_members_as_percent_of_their_mean_size": 105.9}, "PBEsol against r²SCAN+rVV10": {"on_each_member's_sign": {"agree": 3, "disagree": 0}, "on_each_pair's_order": {"agree": 2, "disagree": 0, "too_close_to_tell": 1}, "mean_difference": 0.0967, "mean_absolute_difference_as_percent_of_the_mean_size": 7.1, "mean_absolute_difference_in_changes_between_members_as_percent_of_their_mean_size": 5.9}, "LDA against r²SCAN+rVV10": {"on_each_member's_sign": {"agree": 3, "disagree": 0}, "on_each_pair's_order": {"agree": 2, "disagree": 0, "too_close_to_tell": 1}, "mean_difference": -0.0733, "mean_absolute_difference_as_percent_of_the_mean_size": 5.4, "mean_absolute_difference_in_changes_between_members_as_percent_of_their_mean_size": 52.9}}}, {"quantity": "the polar phase's d33 with its plane clamped, in pm/V", "methods_and_checks": ["DFT, for one domain at 0 K, from structures that the learned potential PET-MAD proposed. Each functional has its own relaxations. Signs are for an axis along the polarisation, as counted from the fluorite structure. This quantity wasn't checked against measurements in HfO2 or ZrO2."], "members": [{"member": "Si", "note": "No value in r²SCAN+rVV10. It distorted past our own limits for counting it as that phase, or changed its variant."}, {"member": "Ge", "r²SCAN+rVV10": -3.62, "r²SCAN": -3.47, "PBEsol": -3.49, "LDA": -3.72}, {"member": "Ce", "r²SCAN+rVV10": -3.31, "r²SCAN": -2.79, "PBEsol": -3.18, "LDA": -3.62}, {"member": "Ti", "r²SCAN+rVV10": -3.24, "r²SCAN": -3.22, "PBEsol": -3.1, "LDA": -3.32}], "agreement": {"margin": 0.05, "all methods": {"on_each_member's_sign": {"agree": 3, "disagree": 0}, "on_each_pair's_order": {"agree": 2, "disagree": 1}}, "r²SCAN against r²SCAN+rVV10": {"on_each_member's_sign": {"agree": 3, "disagree": 0}, "on_each_pair's_order": {"agree": 2, "disagree": 1}, "mean_difference": 0.23, "mean_absolute_difference_as_percent_of_the_mean_size": 6.8, "mean_absolute_difference_in_changes_between_members_as_percent_of_their_mean_size": 131.6}, "PBEsol against r²SCAN+rVV10": {"on_each_member's_sign": {"agree": 3, "disagree": 0}, "on_each_pair's_order": {"agree": 3, "disagree": 0}, "mean_difference": 0.133, "mean_absolute_difference_as_percent_of_the_mean_size": 3.9, "mean_absolute_difference_in_changes_between_members_as_percent_of_their_mean_size": 2.6}, "LDA against r²SCAN+rVV10": {"on_each_member's_sign": {"agree": 3, "disagree": 0}, "on_each_pair's_order": {"agree": 3, "disagree": 0}, "mean_difference": -0.163, "mean_absolute_difference_as_percent_of_the_mean_size": 4.8, "mean_absolute_difference_in_changes_between_members_as_percent_of_their_mean_size": 60.5}}}, {"quantity": "the tetragonal phase's static permittivity normal to the film, with its fourfold axis in the film's plane", "methods_and_checks": ["DFT, for one domain at 0 K, from structures that the learned potential PET-MAD proposed. Each functional has its own relaxations. Against measurements, the static permittivity of stress-free cells in r²SCAN+rVV10 had errors of −31 to +145% (8 values) in HfO2 and its alloys and −11 to +27% (6 values) in ZrO2 and its alloys."], "members": [{"member": "Si", "note": "In every method the tetragonal cell has distorted with the cell's own period, and only 47 to 53% of the Hf and Zr that could have eight bonds keep them. That can halve its permittivity.", "r²SCAN+rVV10": 33.6, "r²SCAN": 34.9, "PBEsol": 35.3, "LDA": 45.4}, {"member": "Ge", "note": "In r²SCAN the tetragonal cell has distorted with the cell's own period, and only 50% of the Hf and Zr that could have eight bonds keep them. That can halve its permittivity. The other methods are in a less distorted form.", "r²SCAN+rVV10": 56.1, "r²SCAN": 44.2, "PBEsol": 58.3, "LDA": 50.7}, {"member": "Ce", "r²SCAN+rVV10": 68.7, "r²SCAN": 86.4, "PBEsol": 72.7, "LDA": 54.1}, {"member": "Ti", "note": "In r²SCAN and PBEsol the tetragonal cell has distorted with the cell's own period, and only 33 to 37% of the Hf and Zr that could have eight bonds keep them. That can halve its permittivity. The other methods are in a less distorted form.", "r²SCAN+rVV10": 67.9, "r²SCAN": 39.1, "PBEsol": 36.3, "LDA": 68.4}], "agreement": {"margin": 0.5, "all methods": {"on_each_member's_sign": {"agree": 4, "disagree": 0}, "on_each_pair's_order": {"agree": 4, "disagree": 2}}, "r²SCAN against r²SCAN+rVV10": {"on_each_member's_sign": {"agree": 4, "disagree": 0}, "on_each_pair's_order": {"agree": 5, "disagree": 1}, "mean_difference": -5.43, "mean_absolute_difference_as_percent_of_the_mean_size": 26.4, "mean_absolute_difference_in_changes_between_members_as_percent_of_their_mean_size": 130.4}, "PBEsol against r²SCAN+rVV10": {"on_each_member's_sign": {"agree": 4, "disagree": 0}, "on_each_pair's_order": {"agree": 5, "disagree": 1}, "mean_difference": -5.93, "mean_absolute_difference_as_percent_of_the_mean_size": 17.5, "mean_absolute_difference_in_changes_between_members_as_percent_of_their_mean_size": 91.6}, "LDA against r²SCAN+rVV10": {"on_each_member's_sign": {"agree": 4, "disagree": 0}, "on_each_pair's_order": {"agree": 5, "disagree": 1}, "mean_difference": -1.93, "mean_absolute_difference_as_percent_of_the_mean_size": 14.3, "mean_absolute_difference_in_changes_between_members_as_percent_of_their_mean_size": 72.7}}}, {"quantity": "the monoclinic phase's static permittivity normal to the film, with its long axis (when stress-free) along the film's normal and its twofold axis in the film's plane", "methods_and_checks": ["DFT, for one domain at 0 K, from structures that the learned potential PET-MAD proposed. Each functional has its own relaxations. Against measurements, the static permittivity of stress-free cells in r²SCAN+rVV10 had errors of −31 to +145% (8 values) in HfO2 and its alloys and −11 to +27% (6 values) in ZrO2 and its alloys."], "members": [{"member": "Si", "note": "In every method the monoclinic cell lies 26 to 29% of the way from the pure phase to the tetragonal phase, so its permittivity can be far from an undistorted one's.", "r²SCAN+rVV10": 16.7, "r²SCAN": 17.0, "PBEsol": 17.7, "LDA": 16.6}, {"member": "Ge", "r²SCAN+rVV10": 15.6, "r²SCAN": 16.1, "PBEsol": 16.2, "LDA": 15.4}, {"member": "Ce", "r²SCAN+rVV10": 16.2, "r²SCAN": 16.5, "PBEsol": 16.8, "LDA": 16.0}, {"member": "Ti", "r²SCAN+rVV10": 16.0, "r²SCAN": 16.3, "PBEsol": 16.5, "LDA": 15.6}], "agreement": {"margin": 0.2, "all methods": {"on_each_member's_sign": {"agree": 4, "disagree": 0}, "on_each_pair's_order": {"agree": 4, "disagree": 0, "too_close_to_tell": 2}}, "r²SCAN against r²SCAN+rVV10": {"on_each_member's_sign": {"agree": 4, "disagree": 0}, "on_each_pair's_order": {"agree": 4, "disagree": 0, "too_close_to_tell": 2}, "mean_difference": 0.35, "mean_absolute_difference_as_percent_of_the_mean_size": 2.2, "mean_absolute_difference_in_changes_between_members_as_percent_of_their_mean_size": 17.1}, "PBEsol against r²SCAN+rVV10": {"on_each_member's_sign": {"agree": 4, "disagree": 0}, "on_each_pair's_order": {"agree": 5, "disagree": 0, "too_close_to_tell": 1}, "mean_difference": 0.675, "mean_absolute_difference_as_percent_of_the_mean_size": 4.2, "mean_absolute_difference_in_changes_between_members_as_percent_of_their_mean_size": 42.9}, "LDA against r²SCAN+rVV10": {"on_each_member's_sign": {"agree": 4, "disagree": 0}, "on_each_pair's_order": {"agree": 4, "disagree": 0, "too_close_to_tell": 2}, "mean_difference": -0.225, "mean_absolute_difference_as_percent_of_the_mean_size": 1.4, "mean_absolute_difference_in_changes_between_members_as_percent_of_their_mean_size": 25.7}}}]}